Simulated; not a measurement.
{"formula": "Pt7Ag5", "space_group": "Pmm2", "property": "relaxed structure and formation energy", "method": {"name": "r²SCAN", "program": "dft", "known_error": "On alloys and other crystals with few anions or none in our tests, it missed measured formation enthalpies by 0.05 eV per atom and volumes by 1.5% on average. Its competing phases and elements may have used any of our builds. Put on one zero, their energies agreed within 0.13 meV per atom in nine of ten, but about one magnetic run in fifty ended in another state."}, "notes": ["A learned potential took the relaxation's first steps, and DFT finished it. No distortion of lower symmetry was looked for, except any that an order of spins or orbitals brings, so the crystal may be unstable against one.", "The values with spin–orbit coupling rest on a further run, with no atom moved. All the others leave it out.", "The hull is built from a list of measured and predicted phases of these elements, in the same method. Most of those were relaxed by a learned potential and then loosely by DFT, which in a few left the potential's cell as it was.", "In our tests the cohesive energies of 22 transition metals missed by 0.4 eV per atom on average, and a compound carries its elements' errors in proportion.", "The states at the Fermi level are averaged over about 0.1 eV.", "A label such as Pt1 counts that element's sites, in the structure's order.", "The formation energy is relative to fcc Pt and fcc Ag.", "Our list of phases has no other structure of this formula, so none was compared."], "structure": {"cell": {"a": 2.782, "b": 8.479, "c": 8.116}, "sites": [["Pt", "1a", 0, 0, 0], ["Pt", "1a", 0, 0, 0.4737], ["Pt", "1d", 0.5, 0.5, 0.7114], ["Pt", "2g", 0, 0.3301, 0.4778], ["Pt", "2h", 0.5, 0.1712, 0.2346], ["Ag", "1d", 0.5, 0.5, 0.2273], ["Ag", "2g", 0, 0.3353, 0.9732], ["Ag", "2h", 0.5, 0.1606, 0.7329]], "relaxed_in": "r²SCAN", "before_relaxation": {"source": "a calculated one from the Alexandria database", "space_group": "Pmm2", "cell": {"a": 2.804, "b": 8.547, "c": 8.198}, "sites": [["Pt", "1a", 0, 0, 0], ["Pt", "1a", 0, 0, 0.4738], ["Pt", "1d", 0.5, 0.5, 0.7111], ["Pt", "2g", 0, 0.3302, 0.4777], ["Pt", "2h", 0.5, 0.1704, 0.2347], ["Ag", "1d", 0.5, 0.5, 0.2285], ["Ag", "2g", 0, 0.3352, 0.9738], ["Ag", "2h", 0.5, 0.1609, 0.7324]]}}, "values": {"formation_energy_eV_per_atom": -0.03, "energy_above_hull_meV_per_atom": 38, "cohesive_energy_eV_per_atom": 4.54, "band_gap_eV": 0.0, "states_at_fermi_level_per_eV_per_atom": 0.71, "unenhanced_sommerfeld_coefficient_mJ_per_K2_per_mol_of_atoms": 1.67, "density_g_per_cm3": 16.53, "volume_Å3_per_atom": 15.95, "magnetic_order": "none", "formation_energy_with_spin_orbit_eV_per_atom": -0.02, "band_gap_with_spin_orbit_eV": 0.0, "states_at_fermi_level_with_spin_orbit_per_eV_per_atom": 0.71, "dimensions_of_bonding": 3, "is_polar": true, "nearest_neighbours_Å": {"Ag–Ag": 2.72, "Pt–Pt": 2.76}, "neighbours": {"Pt1 and Pt3": "6 Pt at 2.76 to 2.78 Å and 6 Ag at 2.85 to 2.91 Å [cuboctahedron]", "Pt2 and Pt4": "8 Pt at 2.76 to 2.88 Å and 4 Ag at 2.85 to 2.88 Å [cuboctahedron]", "Pt5": "9 Pt at 2.76 to 2.90 Å and 3 Ag (1 at 2.79 and 2 at 2.89 Å) [cuboctahedron]", "Ag1": "6 Ag (2 at 2.78 and 4 at 2.85 Å) and 6 Pt (2 at 2.79 and 4 at 2.85 Å) [cuboctahedron]", "Ag2": "7 Ag at 2.78 to 2.85 Å and 5 Pt (1 at 2.85, 2 at 2.89 and 2 at 2.90 Å) [cuboctahedron]", "Ag3": "5 Ag (1 at 2.72, 2 at 2.78 and 2 at 2.82 Å) and 7 Pt (2 at 2.87, 3 at 2.88 and 2 at 2.91 Å) [cuboctahedron]"}, "lowest_mixture_of_other_formulas": [{"formula": "PtAg", "space_group": "R-3m", "share_of_atoms": 0.833, "formation_energy_eV_per_atom": -0.082, "structure_is_from": "the Materials Project"}, {"formula": "Pt", "share_of_atoms": 0.167}], "energy_above_that_mixture_meV_per_atom": 38}, "notes_on_the_results": {"notes": ["The relaxed crystal is itself among the listed phases, one from Alexandria.", "No lower state came from starting with parallel or opposed spins."]}, "run_times": {"relaxation_and_ground_state": ["The learned potential PET-MAD, first guess at the structure, which DFT may not use (12 atoms): 15 s on 4 vCPUs (AMD EPYC).", "r²SCAN single point, 14 runs (12 atoms): from 35 s (162 k-points, spin-polarised, light settings) to 2.2 min (450 k-points) on 4 vCPUs (Intel Xeon), summing to 17 min.", "r²SCAN single point (12 atoms, 162 k-points, spin-polarised, light settings): 40 s on 16 vCPUs (Intel Xeon).", "r²SCAN relaxation, 2 runs (12 atoms): 24 s (224 k-points, 5 steps) and 36 s (450 k-points, 3 steps) on 16 vCPUs (Intel Xeon).", "r²SCAN single point with band energies (12 atoms, 264 k-points, bands at 220 k-points): 36 s on 16 vCPUs (Intel Xeon).", "r²SCAN single point with density of states (12 atoms, 108 k-points, 864-point k-mesh for the density of states): 25 s on 16 vCPUs (Intel Xeon).", "r²SCAN+SOC single point with density of states (12 atoms, 108 k-points, 864-point k-mesh for the density of states): 76 s on 16 vCPUs (Intel Xeon).", "Together these used 2.2 vCPU-hours."]}}